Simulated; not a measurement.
{"material": "amorphous Hf₅₄Ta₃₈Si₈ oxide", "family": "amorphous high-κ oxides", "design": {"base": "Hf", "second": "Ta", "second_percent": 38, "third": "Si", "third_percent": 8, "fourth": null, "fourth_percent": 0, "nitrogen": 0}, "nominal_atomic_percent": {"Hf": 16.93, "O": 68.65, "Si": 2.51, "Ta": 11.91}, "method": "One cell of this glass, which learned potentials quenched from the melt and DFT then relaxed. One cell's values scatter about the glass's. Springs kept the hot anions from pairing. So fast a quench leaves more disorder than a real glass has, and the composition may really crystallise or unmix. VASP then calculated the cells in r²SCAN+rVV10 at one k-point, without spin. A cell counts as relaxed if no force is over 0.15 eV/Å. A learned potential proposes how the ions follow a strain or a field, and directions in which it slides are pinned. That can leave one cell's modulus a fifth too high. The moduli are Voigt's averages, an upper bound. Neighbours are counted within 1.32 times the cation's usual distance to its three nearest anions, and their means are over the cations. The mean bond length averages each kind of bond's median. The formation energy is from the elements' crystals and molecules, whose runs had their own cutoff and k-meshes, with no correction. The electrons' responses are plain r²SCAN's. The spectrum is of independent electrons on a finer mesh, with the empty bands raised by HSE06's shift. Tauc's line is fitted where α is 30,000 to 200,000 per cm, and no gap is given where it ends well below the cells' lowest transitions. The index is at 633 nm, from ε∞ in a finite field, with that spectrum's dispersion.", "check_against_measurements": {"summary": "Against measurements on dense films and bulk glasses of oxides and oxynitrides, this method's mean error, and its root-mean-square error in a change, were: density 1% low and 5% (45 cases); Young's modulus 18% low and 21% (29 cases); index 1% high and 3% (34 cases); dielectric constant κ 3% low and 37% (76 cases); Tauc gap 13% low and 23% (31 cases, and 1 with no value). Over amorphous materials of all sorts, they were 1% high and 2% for 50 bond lengths, and 1% high and 13% for 53 coordination numbers. No formation energy or thermal conductivity was compared.", "properties": {"density": {"bar": "met", "least_change_taken_as_resolved": "12%"}, "Young's modulus": {"bar": "missed, with an error in a change of 21% (23% among films), against a bar of 11% and 64% for predicting no change", "least_change_taken_as_resolved": "26%"}, "refractive index": {"bar": "missed, with an error in a change of 4.1% among films, against a bar of 3.5% and 19% for predicting no change", "least_change_taken_as_resolved": "7%"}, "dielectric constant κ": {"bar": "missed, with an error in a change of 37% (45% among films), against a bar of 15% and 90% for predicting no change", "least_change_taken_as_resolved": "57%"}, "Tauc gap": {"bar": "missed, with an error in a change of 23%, against a bar of 9% and 39% for predicting no change", "least_change_taken_as_resolved": "26%"}, "mean bond length": {"bar": "missed, with an error in a change of 2.7% among films, against a bar of 2% and 22% for predicting no change", "least_change_taken_as_resolved": "4%"}, "mean coordination number": {"bar": "missed, with an error in a change of 13% (15% among films), against a bar of 10% and 69% for predicting no change", "least_change_taken_as_resolved": "17%"}}}, "atoms_in_the_cell": {"Hf": 17, "O": 68, "Si": 2, "Ta": 12}, "density_g_per_cm3": 8.217, "youngs_modulus_gpa": 113.95, "mean_coordination": 5.903, "mean_bond_length_angstrom": 2.026, "formation_energy_ev_per_atom": -3.368, "bulk_modulus_gpa": 91.819, "shear_modulus_gpa": 44.059, "failures": [], "structure_from_the_learned_potential": {"cubic_cell_side_angstrom": 10.9, "positions_angstrom": {"Hf": [[0.958, 4.724, 8.959], [2.667, 8.27, 2.117], [9.983, 4.518, 4.673], [5.73, 8.292, 1.702], [10.808, 8.254, 4.492], [1.228, 1.427, 9.43], [7.395, 7.342, 4.397], [6.747, 5.608, 9.857], [3.782, 0.658, 0.774], [1.5, 7.875, 7.428], [10.467, 2.686, 1.08], [0.498, 10.621, 2.188], [10.191, 10.268, 7.731], [4.938, 5.239, 3.208], [0.404, 7.785, 10.455], [2.031, 2.397, 3.497], [9.291, 2.615, 7.469]], "O": [[0.287, 3.211, 10.186], [8.456, 9.63, 8.613], [1.304, 0.485, 7.485], [6.191, 0.094, 7.646], [5.077, 3.827, 7.65], [1.727, 6.501, 2.536], [8.355, 2.898, 0.85], [2.651, 4.741, 10.202], [6.257, 5.716, 5.117], [9.43, 10.643, 1.481], [9.886, 8.085, 2.605], [3.839, 4.854, 1.638], [4.23, 9.548, 3.19], [6.45, 3.742, 2.739], [1.164, 9.141, 0.885], [2.701, 7.175, 0.194], [9.416, 8.11, 10.806], [1.462, 9.21, 3.4], [4.818, 1.775, 8.912], [7.049, 9.503, 0.373], [6.628, 6.305, 2.503], [7.252, 2.54, 7.17], [3.991, 2.731, 3.455], [7.216, 1.123, 10.059], [0.554, 9.165, 8.924], [10.184, 10.273, 3.986], [0.452, 5.756, 0.066], [8.6, 5.736, 3.722], [2.412, 2.955, 8.651], [3.139, 9.992, 6.086], [0.413, 6.704, 8.64], [3.611, 1.575, 6.521], [3.881, 2.544, 0.187], [1.215, 4.006, 4.548], [5.934, 7.127, 0.098], [10.819, 1.633, 2.974], [0.057, 6.21, 5.066], [2.06, 7.54, 5.424], [7.294, 8.797, 2.881], [5.787, 3.048, 5.319], [10.137, 1.167, 8.672], [4.17, 9.165, 0.657], [3.68, 5.274, 4.724], [2.106, 5.585, 7.218], [5.846, 8.429, 5.323], [8.163, 5.557, 0.456], [10.762, 3.914, 7.534], [7.778, 1.454, 3.758], [5.52, 8.918, 9.184], [0.391, 0.999, 0.433], [4.348, 7.17, 2.703], [1.346, 3.58, 1.814], [1.7, 1.031, 4.901], [2.381, 0.747, 2.169], [9.166, 0.476, 6.288], [8.923, 8.043, 5.251], [10.018, 2.589, 5.357], [5.524, 0.514, 4.949], [2.692, 0.303, 10.099], [6.209, 3.703, 10.324], [8.494, 3.424, 9.215], [7.047, 5.729, 7.933], [9.686, 3.959, 2.659], [8.515, 4.441, 6.088], [0.211, 9.08, 6.361], [5.472, 0.947, 2.055], [3.159, 8.053, 8.452], [4.711, 5.795, 9.41]], "Si": [[7.564, 2.691, 10.304], [2.376, 0.571, 6.285]], "Ta": [[4.656, 9.757, 4.954], [2.059, 5.239, 1.123], [4.235, 7.634, 9.902], [9.431, 1.021, 4.474], [5.814, 1.977, 3.564], [8.724, 8.992, 1.421], [6.657, 4.495, 6.508], [4.1, 3.534, 9.476], [5.421, 1.784, 7.122], [2.01, 5.629, 5.378], [7.991, 4.773, 2.116], [6.882, 10.243, 9.307]]}}, "structure_relaxed_by_dft": {"cubic_cell_side_angstrom": 10.867, "positions_angstrom": {"Hf": [[0.934, 4.714, 8.924], [2.662, 8.235, 2.135], [9.965, 4.521, 4.672], [5.721, 8.269, 1.707], [10.795, 8.222, 4.475], [1.216, 1.42, 9.403], [7.389, 7.332, 4.396], [6.731, 5.591, 9.818], [3.775, 0.653, 0.759], [1.498, 7.851, 7.399], [10.429, 2.677, 1.078], [0.508, 10.585, 2.182], [10.151, 10.228, 7.702], [4.938, 5.218, 3.201], [0.398, 7.764, 10.423], [2.023, 2.392, 3.482], [9.261, 2.585, 7.425]], "O": [[0.273, 3.202, 10.157], [8.42, 9.582, 8.566], [1.279, 0.499, 7.464], [6.15, 0.068, 7.591], [5.063, 3.821, 7.625], [1.722, 6.469, 2.578], [8.326, 2.89, 0.844], [2.616, 4.729, 10.172], [6.244, 5.687, 5.075], [9.392, 10.642, 1.492], [9.87, 8.063, 2.589], [3.839, 4.853, 1.62], [4.217, 9.508, 3.18], [6.449, 3.726, 2.721], [1.165, 9.106, 0.898], [2.676, 7.14, 0.213], [9.38, 8.108, 10.755], [1.475, 9.194, 3.408], [4.799, 1.775, 8.874], [7.018, 9.473, 0.378], [6.631, 6.297, 2.487], [7.224, 2.52, 7.127], [3.983, 2.736, 3.433], [7.186, 1.115, 10.015], [0.553, 9.144, 8.895], [10.157, 10.229, 3.981], [0.43, 5.746, 0.088], [8.597, 5.735, 3.721], [2.396, 2.953, 8.612], [3.109, 9.956, 6.086], [0.394, 6.687, 8.615], [3.575, 1.595, 6.477], [3.862, 2.543, 0.191], [1.213, 4.004, 4.532], [5.898, 7.08, 0.106], [10.787, 1.636, 2.966], [0.064, 6.204, 5.111], [2.087, 7.523, 5.396], [7.282, 8.781, 2.884], [5.76, 3.034, 5.291], [10.091, 1.154, 8.663], [4.151, 9.119, 0.651], [3.696, 5.23, 4.73], [2.112, 5.575, 7.22], [5.83, 8.387, 5.328], [8.154, 5.547, 0.435], [10.733, 3.891, 7.495], [7.754, 1.464, 3.742], [5.503, 8.872, 9.16], [0.396, 0.989, 0.436], [4.346, 7.138, 2.717], [1.359, 3.544, 1.806], [1.656, 1.012, 4.873], [2.377, 0.752, 2.162], [9.143, 0.494, 6.276], [8.91, 8.04, 5.252], [10.0, 2.587, 5.335], [5.49, 0.507, 4.914], [2.686, 0.285, 10.059], [6.183, 3.691, 10.302], [8.453, 3.42, 9.165], [7.019, 5.742, 7.893], [9.68, 3.959, 2.653], [8.495, 4.42, 6.079], [0.232, 9.064, 6.329], [5.461, 0.927, 2.035], [3.144, 8.029, 8.438], [4.684, 5.749, 9.388]], "Si": [[7.534, 2.684, 10.267], [2.349, 0.57, 6.259]], "Ta": [[4.631, 9.708, 4.957], [2.048, 5.22, 1.13], [4.208, 7.6, 9.893], [9.417, 1.022, 4.444], [5.804, 1.967, 3.542], [8.694, 8.983, 1.413], [6.635, 4.484, 6.489], [4.074, 3.537, 9.44], [5.392, 1.771, 7.077], [2.027, 5.611, 5.37], [7.982, 4.773, 2.107], [6.847, 10.204, 9.258]]}}, "run_times": ["melt and quench on the learned potential PET-MAD-S 1.6 (with VASP's single points, to correct its pressure), 6 runs (99 to 102 atoms): 6,187 to 8,347 s each on 4 vCPUs (AMD EPYC).", "r²SCAN+rVV10 relaxation in VASP, 6 runs (99 to 102 atoms): 385 to 1,902 s each on 16 vCPUs (AMD EPYC, Intel Xeon).", "r²SCAN response to a field in VASP, 4 runs (99 to 102 atoms): 1,108 to 2,373 s each on 16 vCPUs (AMD EPYC, Intel Xeon).", "r²SCAN+rVV10 force constants in VASP, 4 runs (99 to 102 atoms): 701 to 1,036 s each on 16 vCPUs (AMD EPYC, Intel Xeon).", "r²SCAN+rVV10 elastic constants in VASP, 5 runs (99 to 102 atoms): 807 to 1,515 s each on 16 vCPUs (AMD EPYC, Intel Xeon).", "HSE06 levels in VASP, 4 runs (99 to 102 atoms): 252 to 346 s each on 16 vCPUs (AMD EPYC, Intel Xeon).", "r²SCAN optical spectrum in VASP, 4 runs (99 to 102 atoms): 746 to 1,171 s each on 16 vCPUs (AMD EPYC).", "r²SCAN+rVV10 elastic constants in VASP, with no result: 1,019 s on 16 vCPUs (AMD EPYC)."]}